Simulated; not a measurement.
{"formula": "Ca2AuSb", "space_group": "Fm-3m", "property": "point defect", "of": {"defect": "As on Sb's site"}, "method": {"name": "HSE06 supercell at one k-point, with the atoms held where r²SCAN+rVV10 left them after a search in PBEsol, and corrected for its size", "program": "VASP 6.6.1, with our DFT code for the band gap and the permittivities, and pydefect 0.10.1 for the correction"}, "notes": ["Charges from +2 to −2 were calculated, in a supercell of 48 atoms whose images lie 10.5 Å apart. There, at one mean-value k-point, away from Γ, VASP relaxed 15 defect structures with PBEsol, and then, with r²SCAN+rVV10, the best at each charge that the defect held. A relaxation stops, often at its first step in the second functional, once it is predicted to gain under 4 meV more in the first or 8 meV in the second, and that gain is counted. One that runs out of steps may have up to 50 meV left. The size correction (after Kumagai and Oba) uses a static permittivity of 47. Across a direct gap of only 0.50 eV that permittivity may be too large, and so the correction too small.", "An electron that might trap itself beside it wasn't sought. Only the nearest neighbours are listed, so longer bonds may be left out.", "The remaining notes are on the crystal's structure and ground state.", "The ground state's two gaps alone don't show whether spin–orbit coupling has inverted the bands.", "Without spin–orbit coupling, a narrow gap in r²SCAN+rVV10 of a compound of Sb, Te, Hg or Tl can be too wide as well as too narrow.", "With spin–orbit coupling a gap in r²SCAN+rVV10 is usually too narrow, unless the bands are inverted, so it needn't be nearer the real one than the gap without."], "structure": {"cell": {"a": 7.446}, "sites": [["Ca", "8c", 0.25, 0.25, 0.25], ["Au", "4a", 0, 0, 0], ["Sb", "4b", 0.5, 0.5, 0.5]], "relaxed_in": "r²SCAN+rVV10", "starting_structure": "a calculated one from the Open Quantum Materials Database"}, "values": {"host_band_gap_eV": 0.36, "stable_charges": [0], "transition_levels": []}, "ground_state": {"method": "r²SCAN+rVV10", "program": "our DFT code", "energy_above_hull_meV_per_atom": 43, "magnetic_order": "none"}, "notes_on_the_results": {"notes": ["VASP then ran HSE06 on one of the defect's structures and on the perfect cell, with the atoms held. Those are the states that were stable in r²SCAN or might become so, and the hybrid hasn't tested any other charge. The valence-band top is the perfect cell's highest level, moved by r²SCAN's step from its k-point to the true top, and the gap of 0.4 eV is HSE06's by our DFT code. These values leave out spin–orbit coupling, which narrows the ground state's gap by 0.38 eV.", "The defect is neutral at every Fermi level, with no level found in the gap. No positive state was found to be stable in the gap. No negative state was found to be stable in the gap.", "Counting from the valence-band top, the study from r²SCAN+rVV10's energies, in the same gap, has no level in the gap.", "At a charge of 0, it has 8 Ca at 3.13 Å and 6 Au at 3.77 Å, where Sb had 8 Ca at 3.22 Å and 6 Au at 3.72 Å.", "The remaining notes are on the crystal's structure and ground state.", "Another structure of this formula, one from our own calculations in space group P2_1/m, lies 42 meV per atom below the crystal."], "on_the_method": {"known_error": "This sort of defect wasn't checked systematically, but donors' levels deeper than 0.1 eV were 0.3 eV from measured ones on average, and anion vacancies' 0.5 eV."}}, "run_times": {"this_property": ["Our DFT code, r²SCAN single point, 2 runs (4 atoms): 5 s (5×5×5 k-mesh) and 6 s (7×7×7 k-mesh) on 4 vCPUs (AMD EPYC).", "Our DFT code, r²SCAN single point with band energies, 4 runs (4 atoms, 6×6×6 k-mesh): from 6 s (bands at 18 k-points) to 7 s (bands at 21 k-points) on 4 vCPUs (AMD EPYC), summing to 26 s.", "Our DFT code, HSE06 single point with band energies (4 atoms, 5×5×5 k-mesh, bands at 3 k-points): 13 s on 16 vCPUs (AMD EPYC).", "Our DFT code, r²SCAN single point with band energies (4 atoms, 6×6×6 k-mesh, bands at 4 k-points): 6 s on 4 vCPUs (Intel Xeon).", "Our DFT code, r²SCAN DFPT Γ-point phonons, permittivity and Born charges with their ground state (4 atoms, 7×7×7 k-mesh, 11×11×11 k-mesh for the density and further k-points of its own for the field's response): 2.2 min on 4 vCPUs (Intel Xeon).", "pydefect, finite-size charge corrections, 12 runs: 2 to 3 s each on 4 vCPUs, summing to 28 s.", "Its runs, timed or not, include those on the perfect crystal, and the semilocal search for the defect's structures."]}}